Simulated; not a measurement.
{"formula": "Sc4C2ON", "space_group": "I-4m2", "property": "plasma frequency and Fermi velocity", "method": {"name": "r²SCAN", "program": "The DFT code and BoltzTraP2 26.3.1", "known_error": "In our tests on 28 metals, its plasma frequencies missed the measured ones by 13% in the median and were mostly too high, most of all in the magnets Fe and FeSn, at 1.7 and 2.6 times the measured."}, "notes": ["BoltzTraP2 interpolated the bands from 183 irreducible k-points. The sums over the Fermi surface are at 300 K, without spin–orbit coupling. The plasma frequency is Drude's, unscreened. All electrons are taken to have one mean free path λ, which isn't calculated. Correlations that make electrons heavier are left out."], "values": {"plasma_frequency_eV": 3.63, "rms_fermi_velocity_1e5_m_per_s": 4.08, "resistivity_times_mean_free_path_1e-16_ohm_m2": 16.2, "lowest_plasma_frequency_eV": 2.98, "highest_plasma_frequency_eV": 3.92, "resistivity_times_mean_free_path_along_best_axis_1e-16_ohm_m2": 14.7, "resistivity_times_mean_free_path_along_worst_axis_1e-16_ohm_m2": 20.5}, "structure": {"cell": {"a": 4.566, "c": 9.166}, "sites": [["Sc", "4e", 0, 0, 0.2504], ["Sc", "4f", 0, 0.5, 0.5052], ["C", "2a", 0, 0, 0], ["C", "2c", 0, 0.5, 0.25], ["O", "2b", 0, 0, 0.5], ["N", "2d", 0, 0.5, 0.75]], "relaxed_in": "r²SCAN", "starting_structure": "a calculated one from the Alexandria database"}, "ground_state": {"method": "r²SCAN", "program": "dft", "energy_above_hull_meV_per_atom": 89, "magnetic_order": "none"}, "notes_on_the_results": {"notes": ["The plasma frequency is 3.92 eV in the ab plane and 2.98 along c, with a root mean square of 3.63. On their own k-mesh, these sums have 0.36 states per eV and atom at the Fermi level.", "The resistivity times λ is 14.7 × 10⁻¹⁶ Ω m² in the ab plane and 20.5 along c, with a harmonic mean of 16.2."]}, "run_times": {"this_property": ["r²SCAN single point with band energies, 2 runs (8 atoms, 432 k-points): 19 s (bands at 183 k-points) and 25 s (bands at 84 k-points) on 4 vCPUs (Intel Xeon).", "r²SCAN single point with band energies (8 atoms, 432 k-points, bands at 320 k-points): 13 s on 16 vCPUs (Intel Xeon).", "BoltzTraP2, band interpolation and Boltzmann transport, 2 runs (8 atoms, 6 bands): 5 s (84 irreducible k-points) and 5 s (183 irreducible k-points) on 4 vCPUs (AMD EPYC).", "Together these used 7.1 vCPU-minutes."]}}